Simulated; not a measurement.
{"formula": "Fr2Np3O8(TeO3)2", "space_group": "P-1", "property": "magnetic ordering temperature, exchange couplings and magnons", "method": {"name": "r²SCAN+U (U = 1 eV on Np) fit to collinear orders' energies, with a classical Monte Carlo", "program": "The DFT code and UppASD 6.0.2", "known_error": "Our tests had too few crystals with such spins to give its error."}, "notes": ["The couplings are from the energies of collinear orders, with the relaxed crystal held. 16 runs were made, in cells of up to 42 atoms. The k-meshes have 12 to 36 points.", "The Curie–Weiss temperature is much rougher than an ordering temperature, and can have the wrong sign where couplings compete.", "With the same couplings, quantum spins S would have mean-field and Curie–Weiss temperatures (S + 1)/S times as large as these classical ones.", "With a U the couplings and magnons may still be too strong. Classical spins order too low, which can hide that in the temperature.", "An element's sites are numbered as they come in the structure.", "The remaining notes are on the crystal's structure and ground state.", "Nearly all the compounds of Fr from which the hull is built are copies of like elements' compounds, so a missing competing phase is likelier than usual.", "The ground state's moments on neptunium are the spins alone, without the orbital moments that spin–orbit coupling brings. The real moments on neptunium, and their order, may be quite different, or they may vanish.", "With spin–orbit coupling a gap in r²SCAN+U is usually too narrow, so it needn't be nearer the real one than the gap without.", "r²SCAN+U can choose the wrong magnetic order, or give one to a crystal that really has none."], "caution": "Some of these results are doubtful; see the notes after them.", "values": {"neel_temperature_K": null}, "structure": {"cell": {"a": 6.955, "b": 7.809, "c": 8.748, "alpha": 111.75, "beta": 98.78, "gamma": 99.85}, "sites": [["Fr", "2i", 0.2911, 0.6403, 0.1894], ["Np", "1a", 0, 0, 0], ["Np", "2i", 0.4034, 0.8171, 0.7759], ["Te", "2i", 0.1405, 0.3203, 0.4611], ["O", "2i", 0.0259, 0.757, 0.7556], ["O", "2i", 0.0427, 0.1707, 0.9093], ["O", "2i", 0.2027, 0.581, 0.5089], ["O", "2i", 0.3186, 0.9916, 0.0303], ["O", "2i", 0.3615, 0.2595, 0.3775], ["O", "2i", 0.3748, -0.0067, 0.6969], ["O", "2i", 0.4154, 0.6282, 0.8441]], "relaxed_in": "r²SCAN+U (U = 1 eV on Np)", "starting_structure": "a guess, made by putting other elements into another crystal's structure, with its cell estimated from like compounds, by learned potentials and a fit to DFT's volumes"}, "ground_state": {"method": "r²SCAN+U", "program": "dft", "energy_above_hull_meV_per_atom": 1, "magnetic_order": "antiferromagnetic"}, "notes_on_the_results": {"notes": ["Because of the f moments of Np, none of the figures below is given as a value.", "They are fitted to E = −Σ J e·e over pairs of unit vectors, so a positive J favours parallel spins. There are 7 couplings, out to 7.0 Å, which take in those of longer bonds. Of the couplings, 2 are too small to tell from none, and taken as none. The fit has no separate term for one bond within that reach, at 6.95 Å, so its coupling is either missing or taken in by others. The fit misses the energies by 0.01 meV per spin, where those energies span 1.9 meV per spin. The spins are Np1 1.0 and Np2 1.0 μB, by the orders' net moments. Spin–orbit coupling is left out, and the functional describes the f moments of Np badly, so what follows may be far from the truth.", "The chief couplings in meV, each with the first atom's number of such neighbours and how their spins lie: Np2–Np2 −0.79 (1 at 3.76 Å, opposed), −0.02 (1 at 6.64 Å, opposed); Np1–Np2 +0.14 (2 at 3.84 Å, parallel), −0.95 (2 at 4.06 Å, opposed); Np1–Np1 −0.17 (2 at 6.95 Å, opposed).", "All of one atom's couplings add up to: Np1 +2.51, Np2 +1.90 meV. In such a sum each counts as positive where it favours this order. In the model, parallel spins lie 1.9 meV per spin above this order, with the structure held.", "In the model this order is stable against every small turn, so no spiral, canting or other order lies lower.", "In a classical Monte Carlo (UppASD) it orders at 0.94 K, against 8.2 K in mean field. In one direction its order has next to no stiffness, since its layers or chains are hardly coupled or since couplings cancel, and a lone layer or chain of such spins never quite orders. So the Monte Carlo's figure is only an estimate: the temperature at which the order spreads across the finite sample that was simulated, or across one of its layers. Whether and where the real crystal orders would depend on its anisotropy and on quantum fluctuations, which are left out. The Curie–Weiss temperature is −6.7 K for these classical spins.", "Magnons, by UppASD's linear spin-wave theory without anisotropy: their band is 4.8 meV wide, and long waves travel at 1.8 km/s in the fastest direction. The long waves' speed in the slowest direction couldn't be settled.", "The remaining notes are on the crystal's structure and ground state.", "The ground state's band edges weren't searched for again with spin–orbit coupling, so its gap with that may be too wide."]}, "run_times": {"this_property": ["r²SCAN+U single point, 16 runs (spin-polarised): from 67 s (21 atoms, 36 k-points) to 3.1 min (42 atoms, 18 k-points) on 16 vCPUs (Intel Xeon), summing to 35 min.", "UppASD, classical Heisenberg Monte Carlo temperature scan with the model's ground state and spin waves (6 spins and 14 couplings per cell, supercells of some thousands of spins): 27 s on 16 vCPUs (AMD EPYC).", "Together these used 9.4 vCPU-hours."]}}